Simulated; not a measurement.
{"formula": "LaFeCoSi2", "space_group": "I-4m2", "property": "electric field gradients and quadrupole couplings", "method": {"name": "r²SCAN", "program": "dft", "known_error": "In our tests on 74 crystals, none a known magnet or with a U, 83 quadrupole couplings lay typically 10% from the measured ones, but small ones can be far off, and in four salts with nearly degenerate d orbitals Fe's Mössbauer splittings were mostly 1.6 to 3 times too large."}, "notes": ["The gradients are for atoms at rest. Vzz is the tensor's principal value of largest size. A coupling is the size of eQVzz/h, for the isotope's tabulated quadrupole moment Q (Stone, IAEA, INDC(NDS)-0833, 2021).", "The gradients are those of the magnetic state, whose order, uneven filling of the orbitals or slight distortion can give a site a gradient or an asymmetry that the structure's symmetry forbids. Where it makes a site's atoms differ, the largest is given. An NQR line leaves out the hyperfine field of that order, which would split it.", "The remaining notes are on the crystal's structure and ground state.", "r²SCAN puts the magnetic metals Cr, Fe and Co too low in energy beside many of their compounds, so one that has been made can seem unstable, most of all where that element is among its competing phases.", "r²SCAN can give a metal moments that are too large, or that the real one lacks, and can choose the wrong order."], "caution": "Some of these results are doubtful; see the notes after them.", "values": {"sites": {"La": {"Vzz_1e21_V_per_m2": -8.79, "asymmetry": 0.0, "isotope": "139La", "quadrupole_coupling_size_MHz": 43.8, "highest_NQR_line_MHz": 9.38}, "Fe": {"Vzz_1e21_V_per_m2": -0.58, "asymmetry": 0.0}, "Co": {"Vzz_1e21_V_per_m2": -2.47, "asymmetry": 0.0, "Vzz_axis": "along c", "isotope": "59Co", "quadrupole_coupling_size_MHz": 25.1, "highest_NQR_line_MHz": 5.38}, "Si": {"Vzz_1e21_V_per_m2": 3.54, "asymmetry": 0.37}}}, "structure": {"cell": {"a": 4.032, "c": 10.085}, "sites": [["La", "2a", 0, 0, 0], ["Fe", "2c", 0, 0.5, 0.25], ["Co", "2d", 0, 0.5, 0.75], ["Si", "4e", 0, 0, 0.359]], "relaxed_in": "r²SCAN", "starting_structure": "a calculated one from the Open Quantum Materials Database"}, "ground_state": {"method": "r²SCAN", "program": "dft", "energy_above_hull_meV_per_atom": 34, "magnetic_order": "antiferromagnetic"}, "notes_on_the_results": {"notes": ["By Löwdin's projections, Co's d orbitals hold 7.93 electrons, and dxy + dx²−y² − (dxz + dyz)/2 − dz² is −0.19, with z along the axis of Vzz. These counts move charge from anions to cations, so they compare only between sites with like neighbours, and to about 0.03 electron. A positive imbalance makes Vzz more positive, but uneven p orbitals, which aren't counted, often outweigh it.", "At La, Fe and Si, a coarser mesh of k-points may change the gradient by up to a quarter, or by 0.04 × 10²¹ V/m² where it is small."]}, "run_times": {"this_property": ["r²SCAN single point with electric field gradients, 2 runs (10 atoms, spin-polarised): 87 s (1,152 k-points) and 3.0 min (2,400 k-points) on 16 vCPUs (AMD EPYC).", "r²SCAN single point (10 atoms, 576 k-points, spin-polarised): 56 s on 16 vCPUs (AMD EPYC).", "Together these used 86 vCPU-minutes."]}}